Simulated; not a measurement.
{"formula": "Y4BiAs2", "space_group": "Cmcm", "property": "plasma frequency and Fermi velocity", "method": {"name": "r²SCAN+rVV10", "program": "The DFT code and BoltzTraP2 26.3.1", "known_error": "In our tests on 28 metals, its plasma frequencies missed the measured ones by 13% in the median and were mostly too high, most of all in the magnets Fe and FeSn, at 1.7 and 2.6 times the measured."}, "notes": ["BoltzTraP2 interpolated the bands from 258 irreducible k-points. The sums over the Fermi surface are at 300 K, without spin–orbit coupling. The plasma frequency is Drude's, unscreened. All electrons are taken to have one mean free path λ, which isn't calculated. Correlations that make electrons heavier are left out.", "These are the figures of the magnetic order that is given, and can change much with that order."], "caution": "The crystal's structure or ground state is in some doubt; see the notes after the results.", "structure": {"cell": {"a": 4.172, "b": 13.447, "c": 13.728}, "sites": [["Y", "4a", 0, 0, 0], ["Y", "4c", 0, 0.4362, 0.25], ["Y", "8f", 0, 0.2642, 0.6188], ["Bi", "4c", 0, 0.1081, 0.25], ["As", "8f", 0, 0.3662, 0.0581]], "relaxed_in": "r²SCAN+rVV10", "starting_structure": "a calculated one from the Alexandria database"}, "values": {"plasma_frequency_eV": 2.23, "rms_fermi_velocity_1e5_m_per_s": 3.27, "resistivity_times_mean_free_path_1e-16_ohm_m2": 34.1, "lowest_plasma_frequency_eV": 1.27, "highest_plasma_frequency_eV": 2.61, "resistivity_times_mean_free_path_along_best_axis_1e-16_ohm_m2": 24.9, "resistivity_times_mean_free_path_along_worst_axis_1e-16_ohm_m2": 89.4, "spin_polarisation_of_current_percent": 28}, "ground_state": {"method": "r²SCAN+rVV10", "program": "dft", "energy_above_hull_meV_per_atom": 27, "magnetic_order": "ferromagnetic", "kind_of_order_is_decided_in_this_method": false}, "notes_on_the_results": {"notes": ["The plasma frequency is 2.61 eV along a, 2.56 along b and 1.27 along c, with a root mean square of 2.23.", "The resistivity times λ is 24.9 × 10⁻¹⁶ Ω m² along a, 27.2 along b and 89.4 along c, with a harmonic mean of 34.1.", "The mean plasma frequency is 1.78 eV for the majority spin and 1.34 eV for the minority spin, which add in squares. In these sums the two spins have 0.27 and 0.22 states per eV and atom, with root-mean-square velocities of 3.53 and 2.92 × 10⁵ m/s. With one relaxation time, the current's spin polarisation is 28%, in favour of the majority spin.", "The remaining notes are on the crystal's structure and ground state.", "The magnetic order is undecided, since a rougher run with opposed spins, which are slight within the atomic spheres, ended near or below parallel spins and wasn't followed up. DFT often gives a metal weak moments that the real one lacks, so this one's may not be real."]}, "run_times": {"this_property": ["r²SCAN+rVV10 single point with band energies, 5 runs (14 atoms, 240 k-points, spin-polarised): from 52 s (bands at 50 k-points) to 1.7 min (bands at 320 k-points) on 16 vCPUs (AMD EPYC), summing to 6.5 min.", "BoltzTraP2, band interpolation and Boltzmann transport, 3 runs (14 atoms, 13 bands): from 3 s (50 irreducible k-points) to 4 s (258 irreducible k-points) on 4 vCPUs (AMD EPYC), summing to 11 s.", "Together these used 1.8 vCPU-hours."]}}